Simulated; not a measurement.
{"formula": "InSn4", "space_group": "Cmmm", "property": "plasma frequency and Fermi velocity", "method": {"name": "r²SCAN", "program": "The DFT code and BoltzTraP2 26.3.1", "known_error": "In our tests on 28 metals, its plasma frequencies missed the measured ones by 13% in the median and were mostly too high, most of all in the magnets Fe and FeSn, at 1.7 and 2.6 times the measured."}, "notes": ["BoltzTraP2 interpolated the bands from 4806 irreducible k-points. The sums over the Fermi surface are at 300 K, without spin–orbit coupling. The plasma frequency is Drude's, unscreened. All electrons are taken to have one mean free path λ, which isn't calculated. Correlations that make electrons heavier are left out.", "The remaining notes are on the crystal's structure and ground state.", "r²SCAN puts grey tin, the reference for Sn, about 0.1 eV per atom too far below white tin, the metal (against the real difference in Mehl et al., arXiv:2010.07168). So a metal's formation energy can be about 0.1 eV too high for each Sn atom, as our fit to measured intermetallics also finds, with a wide scatter. That changes its energy above the hull only where elemental Sn is a competing phase."], "values": {"plasma_frequency_eV": 8.6, "rms_fermi_velocity_1e5_m_per_s": 12.7, "resistivity_times_mean_free_path_1e-16_ohm_m2": 8.94, "lowest_plasma_frequency_eV": 7.9, "highest_plasma_frequency_eV": 9.11, "resistivity_times_mean_free_path_along_best_axis_1e-16_ohm_m2": 7.97, "resistivity_times_mean_free_path_along_worst_axis_1e-16_ohm_m2": 10.8}, "structure": {"cell": {"a": 3.225, "b": 28.01, "c": 3.032}, "sites": [["In", "2a", 0, 0, 0], ["Sn", "4i", 0, 0.2, 0], ["Sn", "4i", 0, 0.3997, 0]], "relaxed_in": "r²SCAN", "starting_structure": "a calculated one from the Alexandria database"}, "ground_state": {"method": "r²SCAN", "program": "dft", "energy_above_hull_meV_per_atom": 108, "magnetic_order": "none"}, "notes_on_the_results": {"notes": ["The plasma frequency is 9.11 eV along a, 8.76 along c and 7.90 along b, with a root mean square of 8.60. On their own k-mesh, these sums have 0.48 states per eV and atom at the Fermi level.", "The resistivity times λ is 7.97 × 10⁻¹⁶ Ω m² along a, 8.52 along c and 10.8 along b, with a harmonic mean of 8.94."]}, "run_times": {"this_property": ["r²SCAN single point with band energies, 2 runs (5 atoms, 320 k-points): 32 s (bands at 115 k-points) and 47 s (bands at 286 k-points) on 4 vCPUs (Intel Xeon).", "r²SCAN single point with band energies, 8 runs (5 atoms, 320 k-points): from 9 s (bands at 320 k-points) to 45 s (bands at 2,403 k-points) on 16 vCPUs (Intel Xeon), summing to 2.6 min.", "BoltzTraP2, band interpolation and Boltzmann transport, 4 runs (5 atoms, 8 bands): from 11 s (286 irreducible k-points) to 28 s (1,774 irreducible k-points) on 4 vCPUs (AMD EPYC), summing to 63 s.", "BoltzTraP2, band interpolation and Boltzmann transport (5 atoms, 8 bands, 4,806 irreducible k-points): 83 s on 32 vCPUs (Intel Xeon).", "Together these used 96 vCPU-minutes."]}}